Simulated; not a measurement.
{"formula": "C10H14ClN3O2", "space_group": "Cc", "property": "spin–orbit splittings at the band edges", "method": {"name": "r²SCAN with spin–orbit coupling", "program": "dft", "known_error": "In our tests on 11 semiconductors with no atom heavier than tellurium, r²SCAN's split-off energies were typically 5% under the measured ones (in Carrier and Wei, arXiv:cond-mat/0403409), while its gaps are usually too narrow, and its spin splittings have had only one test against measurement (Sakano et al., arXiv:1205.3005)."}, "notes": ["The bands, and so the gap, were made self-consistent with spin–orbit coupling, with no atom moved.", "Coordinates of k are in the reciprocal axes of the conventional cell.", "The remaining notes are on the crystal's structure and ground state.", "In a crystal of molecules, the gap in r²SCAN+rVV10 was typically 35 to 45% narrower than by G₀W₀ in our tests."], "values": {"r²SCAN_gap_without_the_coupling_eV": 2.81, "r²SCAN_gap_with_the_coupling_eV": 2.81, "valence_top_at": "zone-boundary point k = (0, 1, 0)", "conduction_bottom_at": "near k = (0.5, 0, 0)", "valence_spin_splitting_meV": 0, "valence_spin_splitting_coefficient_α_eV_Å": "under 0.05", "conduction_spin_splitting_meV": 0}, "structure": {"cell": {"a": 9.402, "b": 15.494, "c": 7.883, "beta": 107.87}, "sites": [["C", "4a", 0, 0.0009, 0], ["C", "4a", 0.0037, 0.0896, 0.4935], ["C", "4a", 0.0606, 0.4943, 0.2], ["C", "4a", 0.2814, 0.4941, 0.095], ["C", "4a", 0.3407, 0.0819, 0.8049], ["C", "4a", 0.3467, 0.0079, 0.2987], ["C", "4a", 0.3903, 0.4571, 0.5494], ["C", "4a", 0.3949, 0.3652, 0.0371], ["C", "4a", 0.4481, 0.1285, 0.7574], ["C", "4a", 0.4577, 0.0475, 0.2458], ["H", "4a", 0.0835, 0.0397, 0.9661], ["H", "4a", 0.0901, 0.1236, 0.456], ["H", "4a", 0.1517, 0.2582, 0.7285], ["H", "4a", 0.1713, 0.3999, 0.6414], ["H", "4a", 0.1951, 0.259, 0.5463], ["H", "4a", 0.2029, 0.3745, 0.1192], ["H", "4a", 0.215, 0.2196, 0.2611], ["H", "4a", 0.2566, 0.1152, 0.8483], ["H", "4a", 0.267, 0.048, 0.337], ["H", "4a", 0.3692, 0.2298, 0.4094], ["H", "4a", 0.3868, 0.3873, 0.5544], ["H", "4a", 0.3868, 0.2956, 0.0359], ["H", "4a", 0.4493, 0.1986, 0.7601], ["H", "4a", 0.4663, 0.1171, 0.2401], ["O", "4a", 0.1535, 0.2926, 0.6258], ["O", "4a", 0.2651, 0.2126, 0.3889], ["N", "4a", 0.0566, 0.4084, 0.2059], ["N", "4a", 0.173, 0.467, 0.6466], ["N", "4a", 0.2877, 0.4071, 0.086], ["Cl", "4a", 0.0977, 0.2219, 0.975]], "relaxed_in": "r²SCAN+rVV10", "starting_structure": "a measured one from the Crystallography Open Database"}, "ground_state": {"method": "r²SCAN+rVV10", "program": "dft", "energy_above_hull_meV_per_atom": 156, "magnetic_order": "none"}, "notes_on_the_results": {"notes": ["Without the coupling, neither edge is a threefold level that lies clear of the other bands, so no split-off energy is given.", "Spins at the valence edge: the band's two branches lie within 1 meV of each other. Near the zone-boundary point k = (0, 1, 0) they have no splitting that is linear in k, or one with a coefficient under 0.05 eV Å.", "Spins at the conduction edge: the band's two branches lie within 1 meV of each other. The edge is a valley away from the k-points at which time reversal makes them meet, so it has no linear coefficient.", "The remaining notes are on the crystal's structure and ground state.", "Its volume ends 7% smaller than in the measured structure from which it began. The calculation leaves out thermal and zero-point expansion."]}, "run_times": {"this_property": ["r²SCAN single point, 2 runs (60 atoms): 10 s (3×3×3 k-mesh) and 29 s (80 k-points) on 16 vCPUs.", "r²SCAN single point with band energies, 2 runs (60 atoms, 3×3×3 k-mesh): 15 s (bands at 20 k-points) and 22 s (bands at 48 k-points) on 16 vCPUs (AMD EPYC).", "r²SCAN+SOC single point with band energies (60 atoms, 3×3×3 k-mesh, with a search for the band edges over many further k-points): 77 s on 16 vCPUs (AMD EPYC).", "Together these used 41 vCPU-minutes."]}}